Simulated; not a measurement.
{"series": "Core-level shifts of the host's atoms around a guest on a site of P next to an interstitial H in zinc-blende GaP", "what_changes": "the guest and the charge, and with them at times the shape or the kind of site", "about": "These values are gathered from the members' own records, and the series may have further members that aren't given here. A pair of members is compared in the methods that have both. The methods disagree on it if two put it in opposite orders, each by more than any stated margin, and it's otherwise too close to tell if one is within that margin. Signs are counted likewise. A percentage is null where the mean size is within the margin. Agreement between methods doesn't show that they're right.", "quantities": [{"quantity": "the Ga 2p shift of the defect's own Ga, or else of the one whose bonds it changes most, or if our count of bonds finds none, of the one within 5.5 Å that has the largest initial-state shift, against its own site in the perfect crystal (or, if it's on none, the mean of the sites), in eV", "methods_and_checks": ["Each is a ΔSCF shift in VASP, with a whole core hole, on r²SCAN's structure in a cell of 216 sites, and is positive for a higher binding energy. A small v is a vacancy. This method missed its lab check: r²SCAN's shifts of hosts' atoms were a mean 56% off those measured for the same bonds at surfaces, at interfaces and in films, mostly too large at charged defects and too small at neutral ones, and its shifts of guests were 89% off. That of Si–H in silicon had the wrong sign, and no metal's line was checked. With one k-point, atoms that should be alike beside a deep defect in silicon can differ in their places and shifts, and the most shifted of them is the one given. This host has shown the same error."], "members": [{"member": "N_P–H_i(+1)", "note": "The Ga is on or near a site of its own, 2.1 Å from the nearest part of the defect, and has 1 N at 2.06 Å and 3 P at 2.35 to 2.40 Å.", "r²SCAN": 0.54, "HSE06": 0.56, "PBEsol": 0.49}, {"member": "N_P–H_i(-1)", "note": "The Ga is on or near a site of its own, 1.8 Å from the nearest part of the defect, and has 1 H at 1.78 Å, 1 N at 2.08 Å and 3 P at 2.41 to 2.55 Å.", "r²SCAN": -0.41, "HSE06": -0.38, "PBEsol": -0.4}, {"member": "O_P–H_i(+2)", "note": "The Ga is on or near a site of its own, 2.1 Å from the nearest part of the defect, and has 1 O at 2.06 Å and 3 P at 2.32 to 2.38 Å.", "r²SCAN": 1.0, "HSE06": 1.03, "PBEsol": 0.91}, {"member": "O_P–H_i(0)", "note": "The Ga is on or near a site of its own, 2.0 Å from the nearest part of the defect, and has 1 O at 1.99 Å and 3 P at 2.34 to 2.40 Å. r²SCAN gives the Ga with one O at GaAs's neutral interstitial O a 2p shift of −0.21 eV, but the 3d shifts measured at oxidised GaAs have the other sign, at +0.45 and +1.0 eV (Landgren 1984, 10.1116/1.582823). That isn't in the lab check's score, as the number of O on those Ga is unsure.", "r²SCAN": 0.38, "HSE06": 0.4, "PBEsol": 0.33}, {"member": "S_P–H_i(0)", "note": "The Ga is on or near a site of its own, 1.6 Å from the nearest part of the defect, and has 1 H at 1.62 Å and 3 P at 2.33 Å.", "r²SCAN": -0.42, "HSE06": -0.43, "PBEsol": -0.4}, {"member": "Te_P–H_i(0)", "note": "The Ga is on or near a site of its own, 1.6 Å from the nearest part of the defect, and has 1 H at 1.62 Å, 3 P at 2.34 Å and 1 Te at 3.03 Å.", "r²SCAN": -0.46, "HSE06": -0.47, "PBEsol": -0.43}], "agreement": {"margin": 0.1, "all methods": {"on_each_member's_sign": {"agree": 6, "disagree": 0}, "on_each_pair's_order": {"agree": 12, "disagree": 0, "too_close_to_tell": 3}}, "HSE06 against r²SCAN": {"on_each_member's_sign": {"agree": 6, "disagree": 0}, "on_each_pair's_order": {"agree": 12, "disagree": 0, "too_close_to_tell": 3}, "mean_difference": 0.0133, "mean_absolute_difference_as_percent_of_the_mean_size": 3.7, "mean_absolute_difference_in_changes_between_members_as_percent_of_their_mean_size": 2.9}, "PBEsol against r²SCAN": {"on_each_member's_sign": {"agree": 6, "disagree": 0}, "on_each_pair's_order": {"agree": 12, "disagree": 0, "too_close_to_tell": 3}, "mean_difference": -0.0217, "mean_absolute_difference_as_percent_of_the_mean_size": 7.8, "mean_absolute_difference_in_changes_between_members_as_percent_of_their_mean_size": 7.9}}}, {"quantity": "the P 2p shift of any P that is bonded to H, or else of the defect's own P, or else of the one whose bonds it changes most, or if our count of bonds finds none, of the one within 5.5 Å that has the largest initial-state shift, against its own site in the perfect crystal (or, if it's on none, the mean of the sites), in eV", "methods_and_checks": ["Each is a ΔSCF shift in VASP, with a whole core hole, on r²SCAN's structure in a cell of 216 sites, and is positive for a higher binding energy. A small v is a vacancy. This method missed its lab check: r²SCAN's shifts of hosts' atoms were a mean 56% off those measured for the same bonds at surfaces, at interfaces and in films, mostly too large at charged defects and too small at neutral ones, and its shifts of guests were 89% off. That of Si–H in silicon had the wrong sign, and no metal's line was checked. In our tests on a few gas molecules, the frozen core of this PAW file for P made P 2p shifts about 8% larger than all-electron ΔSCF's in PySCF. With one k-point, atoms that should be alike beside a deep defect in silicon can differ in their places and shifts, and the most shifted of them is the one given. This host has shown the same error."], "members": [{"member": "N_P–H_i(+1)", "note": "The P is on or near a site of its own, 3.4 Å from the nearest part of the defect, and has 4 Ga at 2.29 to 2.40 Å. It was chosen for its initial-state shift.", "r²SCAN": 0.5, "HSE06": 0.51, "PBEsol": 0.46}, {"member": "N_P–H_i(-1)", "note": "The P is on or near a site of its own, 2.8 Å from the nearest part of the defect, and has 4 Ga at 2.33 to 2.41 Å. It was chosen for its initial-state shift.", "r²SCAN": -0.47, "HSE06": -0.48, "PBEsol": -0.44}, {"member": "O_P–H_i(+2)", "note": "The P is on or near a site of its own, 2.8 Å from the nearest part of the defect, and has 4 Ga at 2.31 to 2.42 Å. It was chosen for its initial-state shift.", "r²SCAN": 0.77, "HSE06": 0.79, "PBEsol": 0.73}, {"member": "O_P–H_i(0)", "note": "The P is on or near a site of its own, 3.1 Å from the nearest part of the defect, and has 4 Ga at 2.33 to 2.35 Å. It was chosen for its initial-state shift.", "r²SCAN": -0.13, "HSE06": -0.14, "PBEsol": -0.12}, {"member": "S_P–H_i(0)", "note": "The P is on or near a site of its own, 2.8 Å from the nearest part of the defect, and has 4 Ga at 2.33 to 2.37 Å. It was chosen for its initial-state shift.", "r²SCAN": -0.15, "HSE06": -0.15, "PBEsol": -0.13}, {"member": "Te_P–H_i(0)", "note": "The P is on or near a site of its own, 2.9 Å from the nearest part of the defect, and has 4 Ga at 2.34 to 2.36 Å. It was chosen for its initial-state shift.", "r²SCAN": -0.18, "HSE06": -0.18, "PBEsol": -0.16}], "agreement": {"margin": 0.1, "all methods": {"on_each_member's_sign": {"agree": 6, "disagree": 0}, "on_each_pair's_order": {"agree": 12, "disagree": 0, "too_close_to_tell": 3}}, "HSE06 against r²SCAN": {"on_each_member's_sign": {"agree": 6, "disagree": 0}, "on_each_pair's_order": {"agree": 12, "disagree": 0, "too_close_to_tell": 3}, "mean_difference": 0.00167, "mean_absolute_difference_as_percent_of_the_mean_size": 2.3, "mean_absolute_difference_in_changes_between_members_as_percent_of_their_mean_size": 2.5}, "PBEsol against r²SCAN": {"on_each_member's_sign": {"agree": 6, "disagree": 0}, "on_each_pair's_order": {"agree": 12, "disagree": 0, "too_close_to_tell": 3}, "mean_difference": 0.0, "mean_absolute_difference_as_percent_of_the_mean_size": 7.3, "mean_absolute_difference_in_changes_between_members_as_percent_of_their_mean_size": 6.5}}}]}